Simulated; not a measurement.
{"formula": "Ba2ScO3F", "space_group": "I4mm", "property": "refractive index and optical absorption", "method": {"name": "r²SCAN by independent particles, moved to HSE06's gap, without excitons, local fields, phonons or spin–orbit coupling", "program": "dft", "known_error": "In our tests on 54 crystals with direct gaps over 1.2 eV, it missed the refractive index measured below the gap by 3% on average, while Abbe numbers were about a quarter too high, and absorption near the edge was often only half the measured."}, "notes": ["Coordinates of k are in the reciprocal axes of the conventional cell.", "The remaining notes are on the crystal's structure and ground state.", "The gap in r²SCAN is typically 20 to 30% too narrow, by our tests."], "structure": {"cell": {"a": 4.148, "c": 13.523}, "sites": [["Ba", "2a", 0, 0, 0], ["Ba", "2a", 0, 0, 0.275], ["Sc", "2a", 0, 0, 0.6258], ["O", "2a", 0, 0, 0.4764], ["O", "4b", 0, 0.5, 0.1447], ["F", "2a", 0, 0, 0.8036]], "relaxed_in": "r²SCAN", "starting_structure": "a calculated one from the Materials Project"}, "values": {"refractive_index_at_long_wavelengths": 1.88, "electronic_permittivity": 3.54, "refractive_index_at_589_nm": 1.91, "refractive_index_at_589_nm_by_polarisation": {"across c": 1.91, "along c": 1.92}, "birefringence_at_long_wavelengths": 0.006, "birefringence_at_589_nm": 0.006, "abbe_number": 40, "onset_of_direct_absorption_at_1_per_μm_eV": 5.79, "onset_above_band_gap_eV": 0.75, "onset_of_direct_absorption_at_10_per_μm_eV": 6.11, "direct_absorption_at_589_nm_per_μm": 0, "efficiency_of_an_ideal_solar_cell_0.5_μm_thick_by_direct_absorption_percent": 0.0}, "ground_state": {"method": "r²SCAN", "program": "dft", "energy_above_hull_meV_per_atom": 0, "magnetic_order": "none"}, "notes_on_the_results": {"notes": ["Every transition is moved up by 1.05 eV, which makes the least direct gap 5.24 eV, as in HSE06. The band gap in HSE06 is 5.04 eV, and without phonons nothing is absorbed between the two.", "The transition across r²SCAN's least direct gap, at the zone-boundary point k = (0, 0, 1), is forbidden or nearly so: its Kane energy 2|p|²/m is under 0.01 eV. The first transition at that point whose mean Kane energy is 1 eV or more lies 0.57 eV higher.", "Direct absorption that is under 1 per μm, but can still matter in a thick piece, begins at the least direct gap of 5.24 eV.", "Some polarisation reaches 1 per μm at 5.78 eV, and at 6.05 eV all of them do, a spread of 0.28 eV. By axis, it is first reached at 5.78 eV across c and 6.05 eV along c.", "Up to 12 eV, the mean ε₂, smoothed, has peaks of 5.2 at 7.1 eV and 4.9 at 10.7 eV.", "The onsets share the error of HSE06's gap. In our tests on crystals other than halides to which it gave 4 to 6 eV, HSE06 missed 14 measured band gaps by 0.4 eV on average, nearly always too narrow, and 28 edges of absorption by as much, either way."]}, "run_times": {"this_property": ["HSE06 single point with band energies (7 atoms, 75 k-points, bands at 3 k-points): 11 s on 16 vCPUs (AMD EPYC).", "r²SCAN single point with independent-particle optics, 2 runs (7 atoms, 147 k-points): 8 s (1 k-point for the optics, 29 empty bands) and 86 s (40 empty bands) on 4 vCPUs (AMD EPYC).", "Together these used 9.2 vCPU-minutes."]}}